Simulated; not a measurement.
{"formula": "SrGeOS2", "space_group": "P2_12_12_1", "property": "band gap under pressure", "method": {"name": "r²SCAN, from cells of slightly less and more volume with the shape and atoms relaxed, at 0 K", "program": "dft", "known_error": "In our tests of r²SCAN on nine mostly stiff crystals without moments, the gap's dE/d ln V was on average 1.0 eV from the measured one and its dE/dP 7 meV per GPa, though a soft crystal's error per GPa can be many times that."}, "notes": ["The remaining notes are on the crystal's structure and ground state.", "The gap in r²SCAN is typically 20 to 30% too narrow, by our tests."], "caution": "Some of these results are doubtful; see the notes after them.", "structure": {"cell": {"a": 4.69, "b": 8.106, "c": 12.205}, "sites": [["Sr", "4a", 0.1114, 0.0799, 0.1434], ["Ge", "4a", 0.2392, 0.3436, 0.5687], ["O", "4a", 0.022, 0.823, 0.0372], ["S", "4a", 0.0909, 0.4158, 0.0312], ["S", "4a", 0.1086, 0.2622, 0.7299]], "relaxed_in": "r²SCAN", "starting_structure": "a guess, made by putting other elements into another crystal's structure, and relaxing or resizing it with learned potentials"}, "values": {"gap_slope_with_pressure_meV_per_GPa": 30.3, "gap_slope_with_log_volume_eV": -0.89, "least_direct_gap_slope_with_log_volume_eV": -0.89, "hydrostatic_bulk_modulus_GPa": 29.3}, "ground_state": {"method": "r²SCAN", "program": "dft", "energy_above_hull_meV_per_atom": 0, "band_gap_eV": 3.74, "magnetic_order": "none"}, "notes_on_the_results": {"notes": ["With 2% less and more volume (steps of 0.02 in ln V), and the shape and atoms relaxed, the pressure changes by +0.61 and −0.56 GPa, which is a bulk modulus of 29.3 GPa. Each 1% of volume changes a by 0.48%, b by 0.13% and c by 0.40%.", "The r²SCAN gap changes by +16 meV when squeezed and by −20 meV when stretched, so dE/d ln V is −0.89 eV and dE/dP is 30.3 meV per GPa.", "The gap stays direct, so the least direct gap has nearly the same slope.", "A slope of under 1 eV in the volume is within the method's error, so even its sign is unsure."]}, "run_times": {"this_property": ["r²SCAN relaxation in a fixed cell, 6 runs (20 atoms, 96 k-points): from 25 s (3 steps) to 46 s (5 steps) on 16 vCPUs (AMD EPYC), summing to 3.3 min.", "r²SCAN single point with band energies, 3 runs (20 atoms, 24 k-points): from 11 s (bands at 24 k-points) to 14 s (bands at 27 k-points) on 16 vCPUs (AMD EPYC), summing to 37 s.", "Together these used 63 vCPU-minutes."]}}